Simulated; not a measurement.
{"formula": "Sr4PS2Cl", "space_group": "I4/mmm", "property": "relaxed structure and formation energy", "method": {"name": "r²SCAN+rVV10", "program": "dft"}, "notes": ["A learned potential took the relaxation's first steps, and DFT finished it. No distortion of lower symmetry was looked for, except any that an order of spins or orbitals brings, so the crystal may be unstable against one.", "The hull is built from a list of measured and predicted phases of these elements, in the same method. Most of those were relaxed by a learned potential and then loosely by DFT, which in a few left the potential's cell as it was.", "A label such as Sr1 counts that element's sites, in the structure's order.", "Our list of phases has no other structure of this formula, so none was compared.", "The gap in r²SCAN+rVV10 is typically 20 to 30% too narrow, by our tests."], "values": {"formation_energy_eV_per_atom": -2.231, "energy_above_hull_meV_per_atom": 9, "cohesive_energy_eV_per_atom": 4.58, "band_gap_eV": 1.47, "gap_is_direct": false, "least_direct_gap_eV": 1.49, "density_g_per_cm3": 3.56, "volume_Å3_per_atom": 28.01, "magnetic_order": "none", "dimensions_of_bonding": 3, "is_polar": false, "nearest_neighbours_Å": {"Sr–P": 2.92, "Sr–Cl": 3.03, "Sr–S": 3.03}, "neighbours": {"Sr1": "2 P at 3.03 Å, 2 Cl at 3.03 Å and 2 S at 3.06 Å [SrP₂Cl₂S₂ octahedron]", "Sr2": "1 P at 2.92 Å, 4 S at 3.03 Å and 1 Cl at 3.20 Å [SrPS₄Cl octahedron]", "P": "6 Sr (2 at 2.92 and 4 at 3.03 Å)", "S": "6 Sr (4 at 3.03 and 2 at 3.06 Å)", "Cl": "6 Sr (4 at 3.03 and 2 at 3.20 Å)"}, "lowest_mixture_of_other_formulas": [{"formula": "SrS", "space_group": "Fm-3m", "share_of_atoms": 0.5, "formation_energy_eV_per_atom": -2.489, "structure_is_from": "the Materials Project"}, {"formula": "Sr2PCl", "space_group": "I4_1/amd", "share_of_atoms": 0.5, "formation_energy_eV_per_atom": -1.99, "structure_is_from": "our own calculations"}], "energy_above_that_mixture_meV_per_atom": 9}, "structure": {"cell": {"a": 6.051, "c": 12.24}, "sites": [["Sr", "4c", 0, 0.5, 0], ["Sr", "4e", 0, 0, 0.2386], ["P", "2a", 0, 0, 0], ["S", "4d", 0, 0.5, 0.25], ["Cl", "2b", 0, 0, 0.5]], "relaxed_in": "r²SCAN+rVV10", "before_relaxation": {"source": "a calculated one from the Alexandria database", "space_group": "I4/mmm", "cell": {"a": 6.099, "c": 12.384}, "sites": [["Sr", "4c", 0, 0.5, 0], ["Sr", "4e", 0, 0, 0.2365], ["P", "2a", 0, 0, 0], ["S", "4d", 0, 0.5, 0.25], ["Cl", "2b", 0, 0, 0.5]]}}, "notes_on_the_results": {"notes": ["Through its 2 P, 2 S and 2 Cl, Sr1 shares edges with 12 Sr, and corners with 6 Sr (Sr–Cl/P/S–Sr 180°). Through its 1 P, 4 S and 1 Cl, Sr2 shares edges with 12 Sr, and corners with 6 Sr (Sr–P/S/Cl–Sr 175 to 180°).", "The formation energy is relative to fcc Sr (ferromagnetic in r²SCAN+rVV10, unlike the real metal; the moments lower that metal by about 8 meV per Sr atom), black P (measured enthalpies usually start from red P or else from white P, which lies higher), orthorhombic S₈ and Cl₂ molecules.", "No moments survive from a start with parallel spins.", "The band gap is indirect, from the zone-boundary point k = (0, 0, 1) to Γ. The least direct gap lies at the zone-boundary point k = (0, 0, 1). Here k is in the reciprocal axes of the conventional cell."], "on_the_method": {"known_error": "On compounds with a large volume per atom in our tests, it missed measured formation enthalpies by 0.06 eV per atom and volumes by 1.7% on average. Its competing phases and elements may have used any of our builds. Put on one zero, their energies agreed within 0.13 meV per atom in nine of ten, but about one magnetic run in fifty ended in another state."}}, "run_times": {"relaxation_and_ground_state": ["The learned potential PET-MAD, first guess at the structure, which DFT may not use (8 atoms): 22 s on 4 vCPUs (AMD EPYC).", "r²SCAN+rVV10 single point, 2 runs (8 atoms): 9 s (200 k-points) and 11 s (75 k-points, spin-polarised) on 4 vCPUs (Intel Xeon).", "r²SCAN+rVV10 relaxation (8 atoms, 75 k-points, 5 steps): 11 s on 4 vCPUs (Intel Xeon).", "r²SCAN+rVV10 single point with band energies, 2 runs (8 atoms, 75 k-points): 8 s (bands at 19 k-points) and 13 s (bands at 49 k-points) on 4 vCPUs (Intel Xeon).", "Together these used 4.9 vCPU-minutes."]}}